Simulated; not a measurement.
{"material": "C2/m NbAs₂(001) on P6₃/mmc MnAs(10-10)", "family": "joints between two conductors", "design": {"substrate": "MnAs", "film": "NbAs2", "fit": 1}, "method": "One abrupt interface between two stoichiometric slabs in vacuum, at 0 K, with the film strained to the substrate. Indices are on the axes of each space group's standard setting. Each crystal was relaxed beforehand in r²SCAN+rVV10 in VASP. The learned potential PET-MAD ranked its faces and endings, and with D3 chose the arrangement, and but for magnetic metals and some other magnets set the film's thinning and inner displacements and each slab's far face, which DFT holds as they are. r²SCAN+rVV10 in our DFT code (PAW, 480 eV, dipole correction) relaxed up to 6 Å on each side of the interface, and the same atoms of each slab alone, for up to three pairs of endings. The values are those of the pair with the highest work of separation less the cost of its two cuts, which is the potential's less what the bare slabs gain in DFT.", "check_against_measurements": {"summary": "The works were compared with published values for 30 pairs. The 6 pairs of solid elements, whose values rest on estimated surface energies, were 0.27 J/m² off (root mean square), but the 24 of a metal on a carbide, nitride or boride, mostly measured as liquid drops and then raised by 28% (the median by which the solid metals' calculated surface energies exceed their liquids' measured surface tensions), were 1.3 J/m² too high on average, and their differences hardly beat predicting none (1.15 against 1.26 J/m²). The work functions of 41 faces, nearly all of elements, were 0.31 eV off, and 0.11 eV too low on average. Works between other compounds, and the distance, are unchecked. About a fifth of the library was added after this comparison: most of its magnets, ordered alloys and semimetals, every crystal of over 24 atoms, and those with Pr, Nd or a noble gas.", "properties": {"work of separation": {"bar": "missed, with an error in a change of 1.18 J/m², against a bar of 0.45 and 1.44 for predicting no change", "least_change_taken_as_resolved": "1.45 J/m²"}, "contact potential": {"bar": "missed, with an error in a change of 0.41 eV, against a bar of 0.30 and 0.82 for predicting no change", "least_change_taken_as_resolved": "0.45 eV"}}}, "warnings": ["r²SCAN often makes a magnetic metal's moments too large, as it may MnAs's.", "Nothing tests how far the two crystals would react in time, or whether this interface could be grown. Other faces, endings or oxygen contents can give very different values."], "caution": "Some of these results are doubtful; see the notes after them.", "substrate": {"formula": "MnAs", "space_group": "P6_3/mmc", "lattice_lengths_A": [3.736, 3.736, 5.686], "face": "(10-10)", "cells_in_the_ending": 1, "outer_planes_before_relaxing": "As, Mn₂ at 1.1 Å, As at 2.2 Å", "on_the_relaxed_bare_face": "each element's outermost atom lies at a depth of 0.0 Å for As and 1.1 Å for Mn", "bare_work_function_eV": 4.91}, "film": {"formula": "NbAs2", "space_group": "C2/m", "lattice_lengths_A": [9.362, 3.405, 7.82], "face": "(001)", "cells_in_the_ending": 1, "outer_planes_before_relaxing": "Nb, As at 0.6 Å, As at 2.1 Å, Nb at 2.7 Å", "on_the_relaxed_bare_face": "each element's outermost atom lies at a depth of 0.0 Å for As and 0.3 Å for Nb", "note": "The lattice lengths are the unstrained crystal's, and the bare levels the strained film's.", "bare_work_function_eV": 4.02}, "fit": "4 cells of NbAs₂(001) on 3 of MnAs(10-10), with [010] along [1-21-3], in 63.7 Å² and 96 atoms; the film is strained by +3.5% and −3.4% in the plane and +0.1% along its normal", "values": {"work_of_separation_J_per_m2": 1.93, "shortest_distance_across_A": 2.55, "contact_potential_eV": -0.89}, "standard_errors": {}, "definitions": {"work_of_separation_J_per_m2": "The energy to part the interface into two relaxed slabs, with the film still strained.", "shortest_distance_across_A": "The shortest distance between an atom of the substrate and one of the film.", "contact_potential_eV": "The film's work function less the substrate's, on the bare faces that join."}, "search": ["the learned potential PET-MAD, with D3's dispersion, relaxed 30 placings of 3 pairs of endings, and has a work of separation of 2.53 J/m² for this one", "MnAs ends, before relaxing and in one cell of its face, in As, Mn₂ at 1.1 Å, As at 2.2 Å", "NbAs₂ ends, before relaxing and in one cell of its face, in Nb, As at 0.6 Å, As at 2.1 Å, Nb at 2.7 Å", "the potential has no spin, and was given V in place of Mn", "in the search, magnetic MnAs kept its bulk's structure throughout"], "other_endings": ["in the same DFT with NbAs₂ ending in As, Nb at 1.9 Å, As at 2.5 Å, which ranks 0.54 J/m² behind: contact potential +0.19 eV and work of separation 1.40 J/m², with a bare work function of 5.10 eV for NbAs₂ and As–As nearest across (its joined cell's furthest atom, of As, moved 2.78 Å; less sure, for a rearranged joined cell and a rearranged bare slab)", "in the same DFT with NbAs₂ ending in As, As at 0.4 Å, Nb at 2.3 Å, As at 2.9 Å, which ranks 0.99 J/m² behind: contact potential +0.13 eV and work of separation 0.90 J/m², with a bare work function of 5.04 eV for NbAs₂ and As–Mn nearest across (its joined cell's furthest atom, of As, moved 2.40 Å; less sure, for a rearranged joined cell)"], "bonding": "shortest distance across 2.55 Å (Nb–As, the film's atom first); contacts within 1.17 times their covalent radii and 0.7 Å of both atoms' shortest: Nb–As 9.4 per nm² at 2.55–3.02 Å, As–As 1.6 per nm² at 2.64 Å, As–Mn 3.1 per nm² at 2.83–2.84 Å, Nb–Mn 11.0 per nm² at 2.96–3.48 Å", "magnetism": ["bulk MnAs is ferromagnetic, with 3.8 µB on Mn and 3.6 µB for each formula unit, which came lowest from 6 collinear starts in VASP's r²SCAN before it was relaxed, by 61 meV for each magnetic atom; longer and non-collinear orders weren't tried, and the real crystal's may differ", "in our DFT code's spheres, which differ from VASP's, its magnetic atoms nearest the interface have 3.5 to 3.7 µB on Mn, against 3.8 µB on Mn at the bare face; inside the slab they have 3.7 µB on Mn", "with spins started as in the bulk, the joined cell has 86.6 µB, and its parts 89.0"], "moments_of_the_structures_atoms_bohr_magnetons": [-0.24, 3.87, 3.87, -0.16, -0.18, 3.68, 3.68, -0.17, -0.17, 3.67, 3.66, -0.16, -0.16, 3.61, 3.72, -0.07, -0.25, 3.87, 3.87, -0.16, -0.18, 3.68, 3.69, -0.17, -0.16, 3.72, 3.68, -0.16, -0.16, 3.63, 3.57, -0.1, -0.25, 3.87, 3.87, -0.16, -0.18, 3.68, 3.67, -0.17, -0.17, 3.65, 3.64, -0.16, -0.18, 3.54, 3.56, -0.09, 0.0, -0.0, 0.0, -0.0, 0.0, -0.0, -0.0, -0.01, -0.0, -0.0, 0.01, -0.24, 0.0, -0.0, -0.0, 0.0, -0.0, -0.0, 0.0, -0.0, 0.04, -0.0, -0.02, -0.32, -0.0, -0.0, 0.0, 0.0, 0.0, 0.0, 0.0, -0.01, -0.01, 0.01, 0.01, -0.1, -0.0, -0.0, 0.0, 0.0, 0.0, -0.0, 0.0, -0.01, 0.06, 0.0, -0.01, -0.19], "structure": {"cell_A": [[3.736, 5.686, 0.0], [-7.472, 5.686, 0.0], [0.0, 0.0, 40.32]], "symbols": "As Mn Mn As As Mn Mn As As Mn Mn As As Mn Mn As As Mn Mn As As Mn Mn As As Mn Mn As As Mn Mn As As Mn Mn As As Mn Mn As As Mn Mn As As Mn Mn As As As Nb As As Nb As As Nb As As Nb As As Nb As As Nb As As Nb As As Nb As As Nb As As Nb As As Nb As As Nb As As Nb As As Nb As As Nb As As Nb", "substrate_atoms": 48, "positions_from_the_learned_potential_A": [[-3.74, 7.11, 7.45], [-1.87, 5.69, 8.53], [-1.87, 8.53, 8.53], [-3.74, 4.26, 9.61], [-1.87, 7.11, 10.68], [-3.74, 5.69, 11.76], [-3.74, 8.53, 11.76], [-1.87, 9.95, 12.84], [-3.74, 7.11, 13.92], [-1.87, 5.69, 15.0], [-1.87, 8.53, 15.0], [-3.74, 4.26, 16.08], [-1.87, 7.11, 17.16], [-3.74, 5.69, 18.23], [-3.74, 8.53, 18.23], [-1.87, 9.95, 19.31], [0.0, 1.42, 7.45], [-5.6, 5.69, 8.53], [-5.6, 8.53, 8.53], [-3.74, 9.95, 9.61], [-5.6, 7.11, 10.68], [-7.47, 5.69, 11.76], [0.0, 2.84, 11.76], [1.87, 4.26, 12.84], [0.0, 1.42, 13.92], [-5.6, 5.69, 15.0], [-5.6, 8.53, 15.0], [-3.74, 9.95, 16.08], [-5.6, 7.11, 17.16], [0.0, 0.0, 18.23], [-0.0, 2.84, 18.23], [1.87, 4.26, 19.31], [0.0, 7.11, 7.45], [1.87, 5.69, 8.53], [-1.87, 2.84, 8.53], [-0.0, 4.26, 9.61], [-1.87, 1.42, 10.68], [0.0, 5.69, 11.76], [-3.74, 2.84, 11.76], [-1.87, 4.26, 12.84], [0.0, 7.11, 13.92], [1.87, 5.69, 15.0], [-1.87, 2.84, 15.0], [-0.0, 4.26, 16.08], [-1.87, 1.42, 17.16], [-0.0, 5.69, 18.23], [-3.74, 2.84, 18.23], [-1.87, 4.26, 19.31], [-6.91, 5.36, 32.87], [1.95, 4.89, 32.43], [-0.2, 0.19, 30.39], [-2.29, 1.86, 29.89], [2.21, 4.73, 28.32], [-6.41, 4.97, 27.76], [-1.99, 1.67, 25.89], [-0.11, 0.16, 25.52], [-4.1, 9.67, 23.62], [1.28, 5.74, 22.96], [-7.31, 5.72, 21.51], [-1.79, 1.83, 20.69], [-0.37, 6.78, 32.87], [-2.72, 6.31, 32.43], [-1.14, 7.29, 30.39], [-3.23, 8.97, 29.89], [-2.46, 6.15, 28.32], [0.13, 6.4, 27.76], [-2.92, 8.77, 25.89], [-1.03, 7.28, 25.5], [-1.26, 5.36, 23.67], [-3.32, 6.98, 23.12], [-0.58, 7.11, 20.45], [-2.81, 8.59, 21.16], [-5.04, 8.2, 32.87], [0.08, 2.05, 32.43], [1.67, 3.03, 30.39], [-0.42, 4.7, 29.89], [0.34, 1.88, 28.32], [-4.54, 7.82, 27.76], [-0.12, 4.51, 25.89], [1.76, 2.99, 25.49], [-5.92, 6.74, 23.65], [-0.57, 2.74, 22.98], [-5.45, 8.48, 21.66], [0.01, 4.47, 21.01], [-2.24, 3.94, 32.87], [-0.85, 9.16, 32.43], [-3.0, 4.45, 30.39], [-5.09, 6.13, 29.89], [-4.33, 3.3, 28.32], [-1.74, 3.55, 27.76], [-4.79, 5.93, 25.89], [-2.89, 4.39, 25.51], [-3.14, 2.53, 23.59], [-5.24, 4.17, 23.08], [-2.73, 4.38, 21.76], [-4.73, 6.02, 20.95]], "relaxed_positions_A": [[-3.74, 7.11, 7.45], [-1.87, 5.69, 8.53], [-1.87, 8.53, 8.53], [-3.74, 4.26, 9.61], [-1.87, 7.11, 10.68], [-3.74, 5.69, 11.76], [-3.74, 8.53, 11.76], [-1.87, 9.95, 12.84], [-3.74, 7.11, 13.92], [-1.88, 5.68, 14.99], [-1.89, 8.53, 14.98], [-3.73, 4.21, 16.03], [-1.94, 7.14, 17.14], [-3.68, 5.63, 18.15], [-3.81, 8.59, 18.36], [-1.82, 9.97, 19.08], [0.0, 1.42, 7.45], [-5.6, 5.69, 8.53], [-5.6, 8.53, 8.53], [-3.74, 9.95, 9.61], [-5.6, 7.11, 10.68], [-7.47, 5.69, 11.76], [0.0, 2.84, 11.76], [1.87, 4.26, 12.84], [0.0, 1.42, 13.92], [-5.6, 5.69, 15.02], [-5.59, 8.54, 14.99], [-3.74, 9.96, 16.07], [-5.55, 7.16, 17.18], [0.06, 0.1, 18.16], [0.12, 2.89, 18.16], [1.86, 4.63, 19.21], [0.0, 7.11, 7.45], [1.87, 5.69, 8.53], [-1.87, 2.84, 8.53], [0.0, 4.26, 9.61], [-1.87, 1.42, 10.68], [0.0, 5.69, 11.76], [-3.74, 2.84, 11.76], [-1.87, 4.26, 12.84], [0.0, 7.11, 13.92], [1.88, 5.69, 15.0], [-1.86, 2.84, 14.97], [0.0, 4.28, 16.03], [-1.86, 1.43, 17.16], [-0.16, 5.7, 18.16], [-3.8, 2.71, 18.24], [-1.86, 4.0, 19.11], [-6.93, 5.32, 32.78], [1.93, 4.85, 32.34], [-0.22, 0.14, 30.3], [-2.31, 1.82, 29.8], [2.19, 4.68, 28.23], [-6.43, 4.93, 27.68], [-2.01, 1.62, 25.8], [-0.12, 0.1, 25.44], [-4.12, 9.59, 23.55], [1.26, 5.63, 22.86], [-7.32, 5.62, 21.54], [-1.83, 1.58, 20.68], [-0.39, 6.74, 32.78], [-2.74, 6.27, 32.34], [-1.16, 7.25, 30.3], [-3.25, 8.92, 29.8], [-2.48, 6.1, 28.23], [0.11, 6.35, 27.68], [-2.95, 8.73, 25.8], [-1.03, 7.2, 25.39], [-1.29, 5.29, 23.54], [-3.36, 6.93, 23.02], [-0.64, 6.98, 20.63], [-2.71, 8.63, 21.11], [-5.06, 8.16, 32.78], [0.06, 2.01, 32.34], [1.64, 2.99, 30.3], [-0.45, 4.66, 29.8], [0.32, 1.84, 28.23], [-4.56, 7.77, 27.68], [-0.14, 4.46, 25.8], [1.75, 2.94, 25.43], [-5.94, 6.72, 23.57], [-0.58, 2.66, 22.87], [-5.38, 8.42, 21.47], [-0.02, 4.37, 20.92], [-2.26, 3.9, 32.78], [-0.87, 9.11, 32.34], [-3.03, 4.41, 30.3], [-5.12, 6.08, 29.8], [-4.35, 3.26, 28.23], [-1.76, 3.51, 27.68], [-4.81, 5.89, 25.8], [-2.9, 4.32, 25.41], [-3.16, 2.48, 23.46], [-5.24, 4.17, 23.04], [-2.73, 4.3, 21.58], [-4.81, 5.92, 20.93]], "largest_force_eV_per_A": 0.079}, "notes_on_the_results": {"warnings": ["NbAs₂ has few states at its Fermi level, which its faces, strain or doping can therefore move, and it's calculated without spin–orbit coupling."]}, "run_times": ["structure search with the learned potential PET-MAD and D3 (96 atoms): 123 s on 16 vCPUs (AMD EPYC).", "r²SCAN+rVV10 relaxation of a slab in our DFT code, 8 runs (48 to 96 atoms): 68 to 4,180 s each on 16 vCPUs (AMD EPYC, Intel Xeon).", "r²SCAN+rVV10 single point of a slab in our DFT code, 2 runs (96 atoms): 595 to 1,399 s each on 60 vCPUs (Intel Xeon).", "r²SCAN+rVV10 single point of a slab in our DFT code, 4 runs (48 atoms): 199 to 470 s each on 16 vCPUs (Intel Xeon).", "r²SCAN+rVV10 single point of a slab in our DFT code (96 atoms): 11,293 s on 60 vCPUs (Intel Xeon)."]}